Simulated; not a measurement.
{"material": "P6₃/mcm Hf₅Al₃N(10-10) on P6₃/mmc Cr₂AlC(0001)", "family": "joints between two conductors", "design": {"substrate": "Cr2AlC", "film": "Hf5Al3N", "fit": 1}, "method": "One abrupt interface between two stoichiometric slabs in vacuum, at 0 K, with the film strained to the substrate. Indices are on the axes of each space group's standard setting. Each crystal was relaxed beforehand in r²SCAN+rVV10 in VASP. The learned potential PET-MAD ranked its faces and endings, and with D3 chose the arrangement, and but for magnetic metals and some other magnets set the film's thinning and inner displacements and each slab's far face, which DFT holds as they are. r²SCAN+rVV10 in our DFT code (PAW, 480 eV, dipole correction) relaxed up to 6 Å on each side of the interface, and the same atoms of each slab alone, for up to three pairs of endings. The values are those of the pair with the highest work of separation less the cost of its two cuts, which is the potential's less what the bare slabs gain in DFT.", "check_against_measurements": {"summary": "The works were compared with published values for 30 pairs. The 6 pairs of solid elements, whose values rest on estimated surface energies, were 0.27 J/m² off (root mean square), but the 24 of a metal on a carbide, nitride or boride, mostly measured as liquid drops and then raised by 28% (the median by which the solid metals' calculated surface energies exceed their liquids' measured surface tensions), were 1.3 J/m² too high on average, and their differences hardly beat predicting none (1.15 against 1.26 J/m²). The work functions of 41 faces, nearly all of elements, were 0.31 eV off, and 0.11 eV too low on average. Works between other compounds, and the distance, are unchecked. About a fifth of the library was added after this comparison: most of its magnets, ordered alloys and semimetals, every crystal of over 24 atoms, and those with Pr, Nd or a noble gas.", "properties": {"work of separation": {"bar": "missed, with an error in a change of 1.18 J/m², against a bar of 0.45 and 1.44 for predicting no change", "least_change_taken_as_resolved": "1.45 J/m²"}, "contact potential": {"bar": "missed, with an error in a change of 0.41 eV, against a bar of 0.30 and 0.82 for predicting no change", "least_change_taken_as_resolved": "0.45 eV"}}}, "warnings": ["Cr₂AlC is taken to have no magnetic order, and so has no spin here, whether or not r²SCAN would give it a moment.", "Nothing tests how far the two crystals would react in time, or whether this interface could be grown. Other faces, endings or oxygen contents can give very different values."], "substrate": {"formula": "Cr2AlC", "space_group": "P6_3/mmc", "lattice_lengths_A": [2.824, 2.824, 12.603], "face": "(0001)", "cells_in_the_ending": 1, "outer_planes_before_relaxing": "Cr, C at 1.1 Å, Cr at 2.1 Å", "on_the_relaxed_bare_face": "each element's outermost atom lies at a depth of 0.0 Å for Cr, 1.0 Å for C and 4.2 Å for Al", "bare_work_function_eV": 4.72}, "film": {"formula": "Hf5Al3N", "space_group": "P6_3/mcm", "lattice_lengths_A": [8.031, 8.031, 5.629], "face": "(10-10)", "cells_in_the_ending": 1, "outer_planes_before_relaxing": "Al₂, Hf₂ at 0.5 Å, Hf₂ at 1.2 Å, Hf₂Al₂N₂ at 2.8 Å", "on_the_relaxed_bare_face": "each element's outermost atom lies at a depth of 0.0 Å for Al, 0.5 Å for Hf and 2.9 Å for N", "note": "The lattice lengths are the unstrained crystal's, and the bare levels the strained film's.", "bare_work_function_eV": 4.69}, "fit": "3 cells of Hf₅Al₃N(10-10) on 20 of Cr₂AlC(0001), with [1-213] along [10-10], in 138.2 Å² and 268 atoms; the film is strained by +2.2% and −0.3% in the plane and −0.5% along its normal", "values": {"work_of_separation_J_per_m2": 4.34, "shortest_distance_across_A": 2.33, "contact_potential_eV": -0.02}, "standard_errors": {}, "definitions": {"work_of_separation_J_per_m2": "The energy to part the interface into two relaxed slabs, with the film still strained.", "shortest_distance_across_A": "The shortest distance between an atom of the substrate and one of the film.", "contact_potential_eV": "The film's work function less the substrate's, on the bare faces that join."}, "search": ["the learned potential PET-MAD, with D3's dispersion, relaxed 32 placings of 2 pairs of endings, and has a work of separation of 4.64 J/m² for this one", "Cr₂AlC ends, before relaxing and in one cell of its face, in Cr, C at 1.1 Å, Cr at 2.1 Å", "Hf₅Al₃N ends, before relaxing and in one cell of its face, in Al₂, Hf₂ at 0.5 Å, Hf₂ at 1.2 Å, Hf₂Al₂N₂ at 2.8 Å"], "other_endings": ["in the same DFT with Cr₂AlC ending in Al, Cr at 2.1 Å, which ranks 1.25 J/m² behind: contact potential +0.20 eV and work of separation 3.06 J/m², with a bare work function of 4.49 eV for Cr₂AlC and Al–Al nearest across (its joined cell's furthest atom, of Hf, moved 0.26 Å)"], "bonding": "shortest distance across 2.33 Å (Al–Cr, the film's atom first); contacts within 1.17 times their covalent radii and 0.7 Å of both atoms' shortest: Al–Cr 13.0 per nm² at 2.33–3.01 Å, Hf–Cr 14.5 per nm² at 2.47–3.28 Å", "structure": {"cell_A": [[-8.473, 4.892, 0.0], [-7.061, -12.229, 0.0], [0.0, 0.0, 38.4]], "symbols": "Al Cr C Cr Al Cr C Cr Al Cr C Cr Al Cr C Cr Al Cr C Cr Al Cr C Cr Al Cr C Cr Al Cr C Cr Al Cr C Cr Al Cr C Cr Al Cr C Cr Al Cr C Cr Al Cr C Cr Al Cr C Cr Al Cr C Cr Al Cr C Cr Al Cr C Cr Al Cr C Cr Al Cr C Cr Al Cr C Cr Al Cr C Cr Al Cr C Cr Al Cr C Cr Al Cr C Cr Al Cr C Cr Al Cr C Cr Al Cr C Cr Al Cr C Cr Al Cr C Cr Al Cr C Cr Al Cr C Cr Al Cr C Cr Al Cr C Cr Al Cr C Cr Al Cr C Cr Al Cr C Cr Al Cr C Cr Al Cr C Cr Al Cr C Cr Al Cr C Cr Al Al Hf Hf Hf Hf Hf Hf Al Al N N Hf Hf Hf Hf Al Al Al Al Hf Hf Hf Hf Hf Hf Al Al N N Hf Hf Hf Hf Al Al Al Al Hf Hf Hf Hf Hf Hf Al Al N N Hf Hf Hf Hf Al Al Al Al Hf Hf Hf Hf Hf Hf Al Al N N Hf Hf Hf Hf Al Al Al Al Hf Hf Hf Hf Hf Hf Al Al N N Hf Hf Hf Hf Al Al Al Al Hf Hf Hf Hf Hf Hf Al Al N N Hf Hf Hf Hf Al Al", "substrate_atoms": 160, "positions_from_the_learned_potential_A": [[-12.71, -5.7, 6.65], [-11.3, -6.52, 8.83], [-12.71, -7.33, 9.88], [-12.71, -5.7, 10.97], [-11.31, -6.52, 13.06], [-12.74, -5.68, 15.19], [-12.69, -7.32, 16.25], [-11.26, -6.43, 17.25], [-8.48, -8.15, 6.65], [-7.06, -8.97, 8.83], [-8.47, -9.78, 9.88], [-8.47, -8.15, 10.97], [-7.06, -8.98, 13.08], [-8.49, -8.17, 15.17], [-8.52, -9.79, 16.27], [-7.11, -8.96, 17.32], [-9.89, -5.7, 6.65], [-8.47, -6.52, 8.83], [-9.88, -7.33, 9.88], [-9.88, -5.7, 10.97], [-8.47, -6.53, 13.06], [-9.88, -5.73, 15.13], [-9.87, -7.32, 16.25], [-8.43, -6.55, 17.38], [-11.3, -3.26, 6.65], [-9.88, -4.07, 8.83], [-11.3, -4.89, 9.88], [-11.3, -3.26, 10.97], [-9.89, -4.08, 13.05], [-11.31, -3.25, 15.14], [-11.34, -4.83, 16.22], [-9.84, -4.16, 17.2], [-5.65, -8.15, 6.65], [-12.71, -4.07, 8.83], [-5.65, -9.78, 9.88], [-5.65, -8.15, 10.97], [-12.72, -4.08, 13.06], [-5.64, -8.18, 15.18], [-14.1, -4.88, 16.35], [-12.71, -4.0, 17.43], [-7.07, -5.7, 6.65], [-5.65, -6.52, 8.83], [-7.06, -7.33, 9.88], [-7.06, -5.7, 10.97], [-5.64, -6.53, 13.06], [-7.04, -5.73, 15.14], [-7.07, -7.34, 16.22], [-5.65, -6.52, 17.3], [-8.48, -3.26, 6.65], [-7.06, -4.07, 8.83], [-8.47, -4.89, 9.88], [-8.47, -3.26, 10.97], [-7.05, -4.08, 13.05], [-8.48, -3.27, 15.11], [-8.45, -4.95, 16.19], [-7.13, -4.03, 17.24], [-9.89, -0.81, 6.65], [-8.47, -1.63, 8.83], [-9.88, -2.44, 9.88], [-9.88, -0.81, 10.97], [-8.48, -1.63, 13.05], [-9.88, -0.81, 15.16], [-9.85, -2.47, 16.2], [-8.49, -1.65, 17.38], [-4.24, -5.7, 6.65], [-11.3, -1.63, 8.83], [-4.24, -7.33, 9.88], [-4.24, -5.7, 10.97], [-11.3, -1.62, 13.06], [-4.22, -5.69, 15.18], [-12.7, -2.44, 16.24], [-11.24, -1.65, 17.3], [-5.65, -3.26, 6.65], [-4.24, -4.07, 8.83], [-5.65, -4.89, 9.88], [-5.65, -3.26, 10.97], [-4.23, -4.07, 13.07], [-5.62, -3.27, 15.18], [-5.65, -4.88, 16.24], [-4.26, -4.17, 17.44], [-7.07, -0.81, 6.65], [-5.65, -1.63, 8.83], [-7.06, -2.44, 9.88], [-7.06, -0.81, 10.97], [-5.64, -1.64, 13.06], [-7.07, -0.84, 15.12], [-7.1, -2.44, 16.19], [-5.71, -1.7, 17.29], [-8.48, 1.64, 6.65], [-7.06, 0.82, 8.83], [-8.47, 0.0, 9.88], [-8.47, 1.63, 10.97], [-7.07, 0.82, 13.05], [-8.5, 1.65, 15.16], [-8.47, -0.03, 16.23], [-7.0, 0.79, 17.16], [-2.83, -3.26, 6.65], [-9.88, 0.82, 8.83], [-2.82, -4.89, 9.88], [-2.82, -3.26, 10.97], [-9.89, 0.82, 13.07], [-2.83, -3.25, 15.24], [-2.82, -4.88, 16.3], [-9.82, 0.81, 17.31], [-4.24, -0.81, 6.65], [-2.82, -1.63, 8.83], [-4.24, -2.44, 9.88], [-4.24, -0.81, 10.97], [-2.81, -1.63, 13.08], [-4.19, -0.87, 15.2], [-4.24, -2.5, 16.36], [-2.86, -1.63, 17.46], [-5.65, 1.64, 6.65], [-4.24, 0.82, 8.83], [-5.65, 0.0, 9.88], [-5.65, 1.63, 10.97], [-4.23, 0.8, 13.07], [-5.65, 1.63, 15.11], [-5.62, -0.06, 16.18], [-4.26, 0.81, 17.3], [-14.13, -8.15, 6.65], [-12.71, -8.97, 8.83], [-7.06, 2.45, 9.88], [-14.12, -8.15, 10.97], [-12.72, -8.96, 13.06], [-14.14, -8.12, 15.2], [-7.07, 2.45, 16.21], [-5.68, 3.25, 17.34], [-1.42, -0.81, 6.65], [-8.47, 3.26, 8.83], [-1.41, -2.44, 9.88], [-1.41, -0.81, 10.97], [-8.48, 3.28, 13.08], [-1.4, -0.79, 15.25], [-1.42, -2.41, 16.29], [-8.42, 3.24, 17.37], [-9.89, -10.59, 6.65], [-8.47, -11.41, 8.83], [-2.82, 0.0, 9.88], [-9.88, -10.6, 10.97], [-8.47, -11.41, 13.09], [-2.83, 1.6, 15.18], [-2.81, -0.01, 16.34], [-8.48, -11.36, 17.42], [-11.3, -8.15, 6.65], [-9.88, -8.97, 8.83], [-11.3, -9.78, 9.88], [-11.3, -8.15, 10.97], [-9.89, -8.97, 13.07], [-11.32, -8.13, 15.15], [-4.3, 2.43, 16.2], [-10.01, -8.95, 17.28], [-7.07, -10.59, 6.65], [-14.12, -6.52, 8.83], [-7.06, -12.23, 9.88], [-7.06, -10.6, 10.97], [-14.13, -6.51, 13.08], [-7.05, -10.61, 15.25], [-7.05, -12.2, 16.38], [-14.02, -6.55, 17.43], [-6.63, 2.91, 31.74], [-2.9, 1.19, 31.75], [-10.88, -5.26, 31.22], [-13.45, -6.51, 31.06], [-10.87, -8.73, 30.37], [-5.67, 0.61, 30.37], [-6.76, 3.11, 28.87], [-2.72, 1.0, 28.87], [-4.82, -1.57, 28.84], [-11.73, -6.55, 28.84], [-9.22, -8.95, 28.84], [-4.74, 2.06, 28.83], [-5.67, 0.62, 27.27], [-10.87, -8.73, 27.27], [-0.5, -0.4, 26.48], [-3.1, -1.6, 26.61], [-2.81, 1.17, 26.05], [-6.66, 2.95, 26.05], [-5.03, -0.72, 24.73], [-11.54, -7.4, 24.73], [-9.22, -8.94, 24.3], [-4.74, 2.05, 24.17], [-2.16, -0.18, 23.49], [-14.38, -7.94, 23.48], [-5.12, -0.57, 21.95], [-11.43, -7.56, 21.94], [-6.45, 2.11, 21.96], [-10.07, -10.23, 21.97], [-0.51, -0.4, 21.92], [-3.1, -1.6, 21.97], [-7.33, 4.21, 20.28], [-2.19, -0.14, 20.32], [-9.11, -8.92, 19.65], [-4.7, 2.04, 19.77], [-11.65, -7.59, 19.24], [-4.89, -0.63, 19.25], [-3.34, -4.42, 31.74], [-8.08, -1.26, 31.75], [-0.52, -0.37, 31.22], [-3.09, -1.62, 31.06], [-8.99, 1.06, 30.37], [-10.85, -1.84, 30.37], [-3.47, -4.23, 28.87], [-7.89, -1.44, 28.87], [-9.99, -4.01, 28.84], [-1.37, -1.66, 28.84], [-7.33, 0.83, 28.84], [-9.92, -0.39, 28.83], [-10.85, -1.82, 27.27], [-8.98, 1.05, 27.27], [-5.68, -2.84, 26.48], [-8.28, -4.05, 26.61], [-7.99, -1.28, 26.05], [-3.36, -4.38, 26.05], [-10.2, -3.17, 24.73], [-9.66, 2.38, 24.73], [-7.34, 0.84, 24.3], [-9.92, -0.4, 24.17], [-7.34, -2.62, 23.46], [-4.04, -3.04, 23.49], [-10.3, -3.02, 21.93], [-9.56, 2.25, 21.97], [-3.14, -5.19, 21.98], [-8.22, -0.45, 21.94], [-5.7, -2.82, 21.89], [-8.28, -4.04, 21.88], [-4.02, -3.05, 20.31], [-7.36, -2.57, 20.23], [-7.41, 0.89, 19.63], [-9.96, -0.44, 19.73], [-9.76, 2.36, 19.26], [-10.35, -3.1, 19.23], [-8.52, -6.87, 31.74], [-13.26, -3.71, 31.75], [-5.7, -2.81, 31.22], [-8.27, -4.07, 31.06], [-5.7, -6.28, 30.37], [-7.55, -9.17, 30.37], [-8.65, -6.67, 28.87], [-13.07, -3.89, 28.87], [-6.7, -11.35, 28.84], [-6.55, -4.11, 28.84], [-4.04, -6.51, 28.84], [-6.63, -7.73, 28.83], [-7.56, -9.16, 27.27], [-5.69, -6.29, 27.27], [-10.86, -5.29, 26.48], [-13.46, -6.5, 26.61], [-13.17, -3.72, 26.05], [-8.54, -6.83, 26.05], [-6.91, -10.51, 24.73], [-6.36, -4.96, 24.73], [-4.04, -6.49, 24.3], [-6.62, -7.74, 24.17], [-12.51, -5.09, 23.47], [-9.21, -5.48, 23.45], [-6.98, -10.37, 21.96], [-6.27, -5.09, 21.94], [-8.31, -7.63, 21.96], [-4.92, -7.83, 21.98], [-10.86, -5.3, 21.87], [-13.45, -6.52, 21.94], [-9.22, -5.52, 20.19], [-12.55, -5.1, 20.26], [-4.1, -6.44, 19.68], [-6.58, -7.72, 19.74], [-6.3, -4.98, 19.23], [-6.9, -10.52, 19.26]], "relaxed_positions_A": [[-12.71, -5.7, 6.65], [-11.3, -6.52, 8.83], [-12.71, -7.33, 9.88], [-12.71, -5.7, 10.97], [-11.31, -6.51, 13.03], [-12.73, -5.67, 15.15], [-12.68, -7.31, 16.2], [-11.25, -6.42, 17.18], [-8.48, -8.15, 6.65], [-7.06, -8.97, 8.83], [-8.47, -9.78, 9.88], [-8.47, -8.15, 10.97], [-7.06, -8.97, 13.05], [-8.48, -8.16, 15.12], [-8.52, -9.78, 16.21], [-7.11, -8.97, 17.24], [-9.89, -5.7, 6.65], [-8.47, -6.52, 8.83], [-9.88, -7.33, 9.88], [-9.88, -5.7, 10.97], [-8.47, -6.53, 13.03], [-9.88, -5.71, 15.08], [-9.87, -7.31, 16.19], [-8.42, -6.55, 17.3], [-11.3, -3.26, 6.65], [-9.88, -4.07, 8.83], [-11.3, -4.89, 9.88], [-11.3, -3.26, 10.97], [-9.89, -4.07, 13.02], [-11.3, -3.24, 15.1], [-11.32, -4.82, 16.17], [-9.83, -4.13, 17.12], [-5.65, -8.15, 6.65], [-12.71, -4.07, 8.83], [-5.65, -9.78, 9.88], [-5.65, -8.15, 10.97], [-12.72, -4.07, 13.04], [-5.65, -8.16, 15.15], [-14.1, -4.87, 16.28], [-12.69, -3.97, 17.35], [-7.07, -5.7, 6.65], [-5.65, -6.52, 8.83], [-7.06, -7.33, 9.88], [-7.06, -5.7, 10.97], [-5.63, -6.53, 13.04], [-7.05, -5.72, 15.09], [-7.07, -7.34, 16.17], [-5.66, -6.51, 17.22], [-8.48, -3.26, 6.65], [-7.06, -4.07, 8.83], [-8.47, -4.89, 9.88], [-8.47, -3.26, 10.97], [-7.04, -4.07, 13.03], [-8.48, -3.25, 15.06], [-8.44, -4.94, 16.13], [-7.14, -4.03, 17.17], [-9.89, -0.81, 6.65], [-8.47, -1.63, 8.83], [-9.88, -2.44, 9.88], [-9.88, -0.81, 10.97], [-8.48, -1.62, 13.03], [-9.88, -0.8, 15.12], [-9.85, -2.45, 16.16], [-8.48, -1.62, 17.3], [-4.24, -5.7, 6.65], [-11.3, -1.63, 8.83], [-4.24, -7.33, 9.88], [-4.24, -5.7, 10.97], [-11.3, -1.61, 13.04], [-4.22, -5.69, 15.14], [-12.7, -2.43, 16.19], [-11.24, -1.65, 17.23], [-5.65, -3.26, 6.65], [-4.24, -4.07, 8.83], [-5.65, -4.89, 9.88], [-5.65, -3.26, 10.97], [-4.22, -4.06, 13.06], [-5.63, -3.26, 15.14], [-5.66, -4.87, 16.19], [-4.27, -4.14, 17.35], [-7.07, -0.81, 6.65], [-5.65, -1.63, 8.83], [-7.06, -2.44, 9.88], [-7.06, -0.81, 10.97], [-5.63, -1.63, 13.04], [-7.06, -0.82, 15.09], [-7.1, -2.43, 16.14], [-5.73, -1.68, 17.23], [-8.48, 1.64, 6.65], [-7.06, 0.82, 8.83], [-8.47, 0.0, 9.88], [-8.47, 1.63, 10.97], [-7.07, 0.83, 13.03], [-8.48, 1.67, 15.13], [-8.45, -0.0, 16.18], [-7.0, 0.81, 17.14], [-2.83, -3.26, 6.65], [-9.88, 0.82, 8.83], [-2.82, -4.89, 9.88], [-2.82, -3.26, 10.97], [-9.9, 0.83, 13.06], [-2.84, -3.24, 15.21], [-2.82, -4.87, 16.26], [-9.82, 0.81, 17.24], [-4.24, -0.81, 6.65], [-2.82, -1.63, 8.83], [-4.24, -2.44, 9.88], [-4.24, -0.81, 10.97], [-2.81, -1.63, 13.06], [-4.2, -0.85, 15.16], [-4.25, -2.47, 16.31], [-2.87, -1.61, 17.38], [-5.65, 1.64, 6.65], [-4.24, 0.82, 8.83], [-5.65, 0.0, 9.88], [-5.65, 1.63, 10.97], [-4.23, 0.8, 13.05], [-5.65, 1.64, 15.09], [-5.62, -0.03, 16.15], [-4.25, 0.82, 17.24], [-14.13, -8.15, 6.65], [-12.71, -8.97, 8.83], [-7.06, 2.45, 9.88], [-14.12, -8.15, 10.97], [-12.72, -8.95, 13.04], [-14.14, -8.11, 15.17], [-7.07, 2.47, 16.2], [-5.65, 3.28, 17.26], [-1.42, -0.81, 6.65], [-8.47, 3.26, 8.83], [-1.41, -2.44, 9.88], [-1.41, -0.81, 10.97], [-8.48, 3.29, 13.06], [-1.41, -0.8, 15.21], [-1.42, -2.41, 16.26], [-8.45, 3.26, 17.31], [-9.89, -10.59, 6.65], [-8.47, -11.41, 8.83], [-2.82, 0.0, 9.88], [-9.88, -10.6, 10.97], [-8.47, -11.41, 13.07], [-2.82, 1.61, 15.14], [-2.81, 0.0, 16.28], [-8.48, -11.34, 17.34], [-11.3, -8.15, 6.65], [-9.88, -8.97, 8.83], [-11.3, -9.78, 9.88], [-11.3, -8.15, 10.97], [-9.89, -8.97, 13.04], [-11.31, -8.12, 15.1], [-4.28, 2.44, 16.15], [-10.01, -8.94, 17.21], [-7.07, -10.59, 6.65], [-14.12, -6.52, 8.83], [-7.06, -12.23, 9.88], [-7.06, -10.6, 10.97], [-14.13, -6.51, 13.06], [-7.05, -10.6, 15.18], [-7.05, -12.2, 16.32], [-14.03, -6.52, 17.33], [-6.64, 2.89, 31.69], [-2.91, 1.16, 31.69], [-10.88, -5.29, 31.17], [-13.46, -6.54, 31.0], [-10.88, -8.75, 30.31], [-5.68, 0.58, 30.31], [-6.77, 3.09, 28.81], [-2.73, 0.97, 28.81], [-4.82, -1.59, 28.78], [-11.74, -6.58, 28.78], [-9.22, -8.98, 28.79], [-4.75, 2.03, 28.78], [-5.68, 0.6, 27.21], [-10.87, -8.76, 27.22], [-0.51, -0.42, 26.42], [-3.11, -1.63, 26.56], [-2.82, 1.14, 25.99], [-6.66, 2.93, 25.99], [-5.03, -0.75, 24.68], [-11.55, -7.43, 24.68], [-9.23, -8.97, 24.25], [-4.75, 2.02, 24.11], [-2.17, -0.2, 23.43], [-14.4, -7.97, 23.42], [-5.11, -0.6, 21.89], [-11.45, -7.58, 21.89], [-6.46, 2.07, 21.9], [-10.1, -10.25, 21.9], [-0.51, -0.43, 21.83], [-3.1, -1.63, 21.89], [-7.28, 4.19, 20.21], [-2.18, -0.16, 20.25], [-9.11, -9.04, 19.56], [-4.75, 2.02, 19.68], [-11.58, -7.6, 19.17], [-4.84, -0.65, 19.18], [-3.35, -4.45, 31.69], [-8.09, -1.29, 31.69], [-0.53, -0.4, 31.17], [-3.1, -1.65, 31.0], [-9.0, 1.03, 30.31], [-10.86, -1.86, 30.31], [-3.48, -4.25, 28.81], [-7.9, -1.47, 28.81], [-10.0, -4.04, 28.78], [-1.38, -1.69, 28.78], [-7.34, 0.8, 28.79], [-9.93, -0.42, 28.78], [-10.86, -1.85, 27.21], [-8.99, 1.02, 27.22], [-5.69, -2.87, 26.42], [-8.29, -4.08, 26.56], [-8.0, -1.31, 25.99], [-3.37, -4.41, 25.99], [-10.21, -3.2, 24.68], [-9.67, 2.35, 24.68], [-7.35, 0.82, 24.25], [-9.93, -0.42, 24.11], [-7.34, -2.64, 23.39], [-4.05, -3.08, 23.43], [-10.29, -3.05, 21.87], [-9.57, 2.23, 21.92], [-3.13, -5.23, 21.9], [-8.25, -0.46, 21.88], [-5.7, -2.84, 21.81], [-8.29, -4.08, 21.77], [-4.05, -3.09, 20.26], [-7.42, -2.59, 20.15], [-7.42, 0.84, 19.57], [-9.95, -0.48, 19.61], [-9.8, 2.31, 19.2], [-10.43, -3.15, 19.15], [-8.52, -6.9, 31.69], [-13.27, -3.73, 31.69], [-5.71, -2.84, 31.17], [-8.28, -4.09, 31.0], [-5.71, -6.31, 30.31], [-7.56, -9.2, 30.31], [-8.66, -6.7, 28.81], [-13.08, -3.92, 28.81], [-6.71, -11.38, 28.78], [-6.56, -4.13, 28.78], [-4.05, -6.53, 28.79], [-6.63, -7.75, 28.78], [-7.56, -9.19, 27.21], [-5.7, -6.31, 27.22], [-10.87, -5.32, 26.42], [-13.46, -6.52, 26.56], [-13.18, -3.75, 25.99], [-8.55, -6.86, 25.99], [-6.92, -10.53, 24.68], [-6.37, -4.98, 24.68], [-4.05, -6.52, 24.25], [-6.63, -7.76, 24.11], [-12.52, -5.1, 23.41], [-9.23, -5.52, 23.38], [-6.99, -10.4, 21.91], [-6.29, -5.11, 21.88], [-8.32, -7.69, 21.88], [-4.95, -7.83, 21.89], [-10.88, -5.33, 21.79], [-13.46, -6.55, 21.84], [-9.21, -5.58, 20.13], [-12.55, -5.12, 20.2], [-4.11, -6.46, 19.58], [-6.62, -7.73, 19.62], [-6.3, -4.99, 19.15], [-6.86, -10.53, 19.18]], "largest_force_eV_per_A": 0.076}, "run_times": ["structure search with the learned potential PET-MAD and D3 (268 atoms): 305 s on 16 vCPUs (AMD EPYC).", "r²SCAN+rVV10 relaxation of a slab in our DFT code, 5 runs (108 to 268 atoms): 111 to 1,076 s each on 16 vCPUs (AMD EPYC, Intel Xeon).", "r²SCAN+rVV10 single point of a slab in our DFT code, 5 runs (108 to 268 atoms): 30 to 881 s each on 16 vCPUs (AMD EPYC)."]}